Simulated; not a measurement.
{"about": "The threshold displacement energy is the least kinetic energy that one atom of a crystal has to be given for a defect to be left behind. It decides which ions and electrons damage the crystal in plasma etching, ion implantation and electron microscopy, and it depends strongly on the direction of the kick.", "case": "N, bonded to 4 Ga, in GaN (wurtzite structure), kicked in one direction (random direction 2, along [−0.37 1 −0.63 0.32], 20° from pointing at a bonded neighbour)", "series": ["Displacing N, bonded to 4 Ga, in GaN (wurtzite structure), as the kick's direction (indexed in hexagonal axes) changes", "Displacing an atom X, bonded to 4 A, in crystals AX of the wurtzite structure, with the kick's direction fixed (random direction 2, along [−0.37 1 −0.63 0.32], 20° from pointing at a bonded neighbour), as the crystal changes"], "method": "Born–Oppenheimer molecular dynamics in r²SCAN, in VASP (plane waves to 400 eV, the PAW files Ga_d_GW, N_GW_new, the Γ point alone, no spin, and Gaussian smearing of 0.1 eV), in a cell of 192 atoms at the lattice constants of r²SCAN. One atom of the relaxed crystal is given the kick, and our own velocity Verlet integrator moves the atoms on VASP's forces. Friction on the half of the atoms that lie farthest from the kick stands in for the rest of the crystal. A trajectory ends once every atom is back on a site of its own element, though not necessarily its first one, or once the damage has stopped changing. What is left is then relaxed, and counts as damage if an atom is still out of place and the cell lies over 0.5 eV above the perfect one. The kick is raised in strides of 20%, or more while no atom gets far, and the first stride that leaves damage is halved. Where an atom first went over 1.8 bonds and came back, at under two thirds of the threshold, the kicks 9.5% on either side are tried too. In this direction the damage was watched three times as long as in others, since that of one kick had healed, or seemed to change, after the usual time.", "limits": "The nuclei are classical and start at rest, with no thermal or zero-point motion, which would blur the threshold. The electrons stay in their lowest state without spin, so excited states and doping play no part. The cell as a whole is neutral, though a vacancy and an interstitial in it can take opposite charges. Damage counts as lasting if it's still there at the end, however small the barrier to its healing, so much of it may not survive at room temperature. A stronger kick doesn't always leave more damage, and a narrow window of damage can be missed between the kicks that were tried, or below them.", "tests_of_the_method": "The cell's size, the friction and the rules for ending a trajectory were tested without DFT, on 180 thresholds in eight classical models of Si, diamond, SiC, GaN, CdTe, quartz and MgO, against longer runs in cells of about 4,000 atoms with no friction, and with the damage relaxed in both. Of the thresholds for any damage, 60% were the same and 86% within 20%, but 8% differed by over a factor of 1.5, and those for a vacancy and an interstitial did about as well. In the same models a search in steps of 9.5% found a lower window of damage in a tenth of the cases, a median 30% lower. The PAW files' errors at short range are from two free atoms' energy in r²SCAN, in VASP at 400 eV, less that with all electrons, in PySCF. Of 24 relaxed vacancy–interstitial pairs that were drawn at random (in Al2O3, AlN, GaAs, Ge, MgO, Si3N4, SiC, SiGe, SiO2), and run for 0.5 ps at about 250 K, 24 lasted. ", "lab_check": "In tetrahedral semiconductors this method passed its check against measurements. It sets r²SCAN's least threshold for a vacancy and an interstitial, over 10 to 16 directions, against one study's least threshold for each atom, as measured by irradiation with electrons: Si in Si, 10.4 against 12.9 eV (−19%, Loferski and Rappaport, Phys. Rev. 111, 432 (1958)); Ge in Ge, 9.52 against 14.5 eV (−34%, Loferski and Rappaport, Phys. Rev. 111, 432 (1958)); C in diamond, 31.1 against 35 eV (−11%, Phys. Rev. B 14, 3690 (1976)); C in SiC (3C), 18 against 21 eV (−14%, Limoge, C. R. Physique 9, 370 (2008)); As in GaAs, 10.4 against 10 eV (+4%, Barry et al., IEEE Trans. Nucl. Sci. 37, 1726 (1990)); P in InP, 10.4 against 8 eV (+30%, Massarani and Bourgoin, Phys. Rev. B 34, 2470 (1986)); Ga in GaN, 23.7 against 19 eV (+25%, IEEE Trans. Nucl. Sci. (2002)). The median error is 19%, against a pass mark of 25%. Of the 13 pairs whose measured values differ by a factor of 1.5 or more, 11 are in the right order, against a mark of 80%, and the error in their log ratios is 32% of those ratios' size, against a mark of 50%. Our rule for an empty site was changed after InP's first results had been seen. That is 7 of the 14 atoms that were planned, and the rest were left out for their cost and their little use in chips. Indium in InP wasn't among them, as its two measurements disagree (3 to 4 eV, and 6.7), but our 10.4 eV is at least 55% over both, and with 6.7 the pairs' order would just miss its mark. Our damage may be among any element and has to last only a picosecond or less, whereas a measurement is put down to one element, and sees only defects that last far longer.", "crystal_in_r²SCAN": {"name": "GaN (wurtzite structure)", "axes_in_which_directions_are_indexed_Å": {"a": [3.188, 0.0, 0.0], "b": [-1.594, 2.761, 0.0], "c": [0.0, 0.0, 5.192]}, "volume_per_atom_Å³": 11.42, "masses_Da": {"Ga": 69.72, "N": 14.01}, "shortest_distance_between_the_supercell's_images_Å": 14.1, "the_struck_atom's_bonds_Å": {"Ga": [1.95, 1.95, 1.95, 1.96]}, "the_struck_atom's_Bader_charge": -1.6, "mean_Bader_charges": {"Ga": 1.6, "N": -1.6}}, "direction": {"name": "random direction 2, along [−0.37 1 −0.63 0.32], 20° from pointing at a bonded neighbour", "unit_vector": [-0.342, 0.883, 0.321], "atoms_near_its_line": [{"element": "Ga", "ahead_Å": 1.83, "aside_Å": 0.67}, {"element": "N", "ahead_Å": 2.98, "aside_Å": 1.12}, {"element": "Ga", "ahead_Å": 4.81, "aside_Å": 0.97}]}, "threshold_displacement_energy_in_r²SCAN": {"for_any_lasting_damage": {"eV": 34.2, "between_eV": [32.6, 35.7]}, "for_a_vacancy_and_an_interstitial": {"eV": 34.2, "between_eV": [32.6, 35.7]}, "about": "Each is the middle of the two kicks that it lies between. The second needs an empty site: one that is left over when as many sites as possible are each given an atom of their own, within 0.8 of their shortest bond, or 0.65 for an atom of another element that has a nearer site. The second is usually sought up to three times the first, or 153 eV. The first also counts switched bonds and swapped atoms, if they cost over 0.5 eV. Either counts damage among any of the crystal's elements, and not only the struck one."}, "kicks_tried_in_r²SCAN": [{"kick_eV": 11.9, "outcome": "no damage: the crystal healed", "farthest_move_of_the_struck_atom_Å": 1.32, "most_kinetic_energy_of_another_atom_eV": 3.0, "fs": 126, "steps": 72, "drift_in_energy_as_percent_of_the_kick": 1.4}, {"kick_eV": 14.3, "outcome": "no damage: the crystal healed", "farthest_move_of_the_struck_atom_Å": 1.27, "most_kinetic_energy_of_another_atom_eV": 3.7, "fs": 212, "steps": 127, "drift_in_energy_as_percent_of_the_kick": 2.2}, {"kick_eV": 17.2, "outcome": "no damage: the crystal healed", "farthest_move_of_the_struck_atom_Å": 1.71, "most_kinetic_energy_of_another_atom_eV": 4.4, "fs": 128, "steps": 70, "drift_in_energy_as_percent_of_the_kick": 0.8}, {"kick_eV": 20.6, "outcome": "no damage: the crystal healed", "farthest_move_of_the_struck_atom_Å": 2.47, "most_kinetic_energy_of_another_atom_eV": 5.3, "fs": 222, "steps": 133, "drift_in_energy_as_percent_of_the_kick": 1.3}, {"kick_eV": 24.8, "outcome": "no damage: the crystal healed", "farthest_move_of_the_struck_atom_Å": 3.01, "most_kinetic_energy_of_another_atom_eV": 6.3, "fs": 266, "steps": 135, "drift_in_energy_as_percent_of_the_kick": 1.0}, {"kick_eV": 29.7, "outcome": "no damage: the crystal healed, after 2 N atoms had changed places", "farthest_move_of_the_struck_atom_Å": 3.78, "most_kinetic_energy_of_another_atom_eV": 7.5, "fs": 831, "steps": 300, "drift_in_energy_as_percent_of_the_kick": -0.4}, {"kick_eV": 32.6, "outcome": "no damage: the crystal healed, after 2 N atoms had changed places", "farthest_move_of_the_struck_atom_Å": 4.31, "most_kinetic_energy_of_another_atom_eV": 8.1, "fs": 293, "steps": 167, "drift_in_energy_as_percent_of_the_kick": -0.1}, {"kick_eV": 35.7, "outcome": "damage (empty sites: 1 N; atoms between sites or sharing one: 2 N)", "farthest_move_of_the_struck_atom_Å": 3.51, "most_kinetic_energy_of_another_atom_eV": 10.0, "stored_energy_eV": 8.41, "fs": 1099, "steps": 379, "drift_in_energy_as_percent_of_the_kick": -0.2}], "course_of_the_weakest_damaging_kick_in_r²SCAN": {"kick_eV": 35.7, "columns": ["fs", "the struck atom's distance from its site, Å", "its kinetic energy, eV", "the cell's potential energy, eV"], "rows": [[2.54, 0.55, 30.43, 5.19], [3.57, 0.75, 23.34, 12.12], [5.23, 0.99, 11.5, 22.26], [8.12, 1.21, 18.03, 9.29], [11.57, 1.5, 17.9, 8.75], [17.36, 2.17, 14.56, 12.11], [26.07, 2.83, 1.96, 18.08], [39.49, 3.03, 0.45, 20.69], [58.25, 2.73, 1.92, 22.07], [86.47, 3.13, 0.39, 27.05], [130.57, 3.49, 0.69, 23.46], [195.08, 2.83, 1.0, 17.15], [291.85, 2.88, 0.54, 19.19], [438.29, 3.15, 0.19, 16.43], [657.29, 3.3, 0.05, 13.4], [986.8, 3.15, 0.04, 10.9]], "highest_potential_energy": {"eV": 27.38, "as_percent_of_the_kick": 77, "fs": 89.1, "the_struck_atom's_distance_from_its_site_Å": 3.18}, "most_kinetic_energy_of_another_atom": {"element": "N", "eV": 10.01, "fs": 23.2}, "closest_approaches_Å": {"Ga–Ga": 2.12, "Ga–N": 1.16, "N–N": 1.07}, "error_of_the_PAW_files_for_two_free_atoms_that_close_as_percent_of_the_kick": {"Ga–Ga": 0.2, "Ga–N": 1.5, "N–N": 0.7}}, "what_it_leaves_in_r²SCAN": {"kick_eV": 35.7, "the_struck_atom_ends": "on another site of its own element, 3.1 Å from its start", "empty_sites": [{"element": "N", "from_the_struck_atom's_site_Å": 0.0}], "atoms_out_of_place": 2, "those_atoms": [{"atom": "another N (number 182)", "moved_Å": 3.09, "nearest_site": "N", "from_that_site_Å": 0.86, "from_the_nearest_empty_site_or_its_periodic_image_Å": 4.97, "shares_that_site_with_number": 47, "neighbours_Å": [["N", 1.55], ["Ga", 1.82], ["Ga", 1.96], ["Ga", 2.03]]}, {"atom": "another N (number 47)", "moved_Å": 0.8, "nearest_site": "N", "from_that_site_Å": 0.8, "from_the_nearest_empty_site_or_its_periodic_image_Å": 6.29, "shares_that_site_with_number": 182, "neighbours_Å": [["N", 1.55], ["Ga", 1.83], ["Ga", 1.96], ["Ga", 1.99]]}], "atoms_that_took_a_like_atom's_site": 1, "stored_energy_eV": 8.41, "stored_as_percent_of_the_kick": 24}, "energies_by_method": {"about": "Single points in VASP, without spin, on the r²SCAN structures from the kick of 35.7 eV, each less the perfect cell's energy in the same method. They show how far the methods agree on the energies behind the threshold, and aren't thresholds themselves.", "potential_energy_of_its_highest_frame": {"r²SCAN": {"eV": 27.38}, "PBEsol": {"eV": 25.4, "percent_over_r²SCAN": -7.2}, "RPBE": {"eV": 26.13, "percent_over_r²SCAN": -4.5}, "HSE06": {"eV": 27.59, "percent_over_r²SCAN": 0.8}, "with_other_settings": {"r²SCAN on four k-points": {"eV": 27.46, "percent_over_r²SCAN": 0.3}}, "the_methods_agree_on_its_sign": true}, "energy_stored_in_the_relaxed_damage": {"r²SCAN": {"eV": 8.41}, "PBEsol": {"eV": 7.7, "percent_over_r²SCAN": -8.5}, "RPBE": {"eV": 7.93, "percent_over_r²SCAN": -5.7}, "HSE06": {"eV": 8.34, "percent_over_r²SCAN": -0.8}, "with_other_settings": {"r²SCAN on four k-points": {"eV": 8.52, "percent_over_r²SCAN": 1.3}}, "the_methods_agree_on_its_sign": true}, "spin": "In r²SCAN, a start from parallel moments on the atoms around the damage finds no lower state with spin."}, "projectiles_from_r²SCAN's_threshold_for_any_damage": {"about": "The least energy with which each could hand a free atom of this element 34.2 eV, in one head-on collision. These aren't a real ion's thresholds: it loses energy on its way in and pushes on several atoms at once, but in a compound can hand on more by way of another element's atom.", "ions_eV": {"H": 137.0, "He": 49.5, "B": 34.8, "F": 35.0, "Ar": 44.5, "As": 64.4, "Xe": 98.2}, "electron_keV": 185.0}, "structures": {"about": "Lengths are in Å, positions are Cartesian, and atoms are counted from 0.", "primitive_cell": {"symbols": ["Ga", "Ga", "N", "N"], "cell": [[3.1878, 0.0, 0.0], [-1.5939, 2.7608, 0.0], [0.0, 0.0, 5.1916]], "positions": [[0.0, 1.8405, 0.0001], [1.5939, 0.9203, 2.5959], [0.0, 1.8405, 1.956], [1.5939, 0.9203, 4.5518]]}, "struck_atom_of_the_primitive_cell": 2, "supercell_in_primitive_vectors": [[3, 3, -2], [-3, -3, -2], [1, 5, 0]], "struck_atom_of_the_supercell": {"number": 2, "starts_at": [-3.188, -3.681, -8.427]}, "supercell_after_the_kick_of_35.7_eV": {"symbols": ["Ga", "Ga", "N", "N", "Ga", "Ga", "N", "N", "Ga", "Ga", "N", "N", "Ga", "Ga", "N", "N", "Ga", "Ga", "N", "N", "Ga", "Ga", "N", "N", "Ga", "Ga", "N", "N", "Ga", "Ga", "N", "N", "Ga", "Ga", "N", "N", "Ga", "Ga", "N", "N", "Ga", "Ga", "N", "N", "Ga", "Ga", "N", "N", "Ga", "Ga", "N", "N", "Ga", "Ga", "N", "N", "Ga", "Ga", "N", "N", "Ga", "Ga", "N", "N", "Ga", "Ga", "N", "N", "Ga", "Ga", "N", "N", "Ga", "Ga", "N", "N", "Ga", "Ga", "N", "N", "Ga", "Ga", "N", "N", "Ga", "Ga", "N", "N", "Ga", "Ga", "N", "N", "Ga", "Ga", "N", "N", "Ga", "Ga", "N", "N", "Ga", "Ga", "N", "N", "Ga", "Ga", "N", "N", "Ga", "Ga", "N", "N", "Ga", "Ga", "N", "N", "Ga", "Ga", "N", "N", "Ga", "Ga", "N", "N", "Ga", "Ga", "N", "N", "Ga", "Ga", "N", "N", "Ga", "Ga", "N", "N", "Ga", "Ga", "N", "N", "Ga", "Ga", "N", "N", "Ga", "Ga", "N", "N", "Ga", "Ga", "N", "N", "Ga", "Ga", "N", "N", "Ga", "Ga", "N", "N", "Ga", "Ga", "N", "N", "Ga", "Ga", "N", "N", "Ga", "Ga", "N", "N", "Ga", "Ga", "N", "N", "Ga", "Ga", "N", "N", "Ga", "Ga", "N", "N", "Ga", "Ga", "N", "N", "Ga", "Ga", "N", "N"], "cell": [[4.7818, 8.2823, -10.3832], [-4.7818, -8.2823, -10.3832], [-4.7818, 13.8038, 0.0]], "positions": [[-3.07, -3.67, -10.42], [-1.61, -4.59, -7.79], [-6.32, -3.65, -8.38], [-1.61, -4.59, -5.85], [-4.77, -0.9, -10.39], [-3.19, -1.84, -7.78], [-4.77, -0.94, -8.43], [-3.19, -1.85, -5.84], [-6.37, 1.83, -10.39], [-4.78, 0.92, -7.79], [-6.37, 1.83, -8.44], [-4.77, 0.91, -5.84], [-7.96, 4.59, -10.39], [-6.38, 3.67, -7.8], [-7.97, 4.6, -8.43], [-6.37, 3.67, -5.85], [-1.59, -0.93, -15.58], [0.01, -1.84, -12.99], [-1.59, -0.92, -13.62], [-0.04, -1.84, -11.03], [-1.6, -0.9, -10.39], [0.0, -1.83, -7.78], [-1.61, -0.93, -8.43], [0.01, -1.84, -5.83], [-1.58, -0.92, -5.18], [0.0, -1.85, -2.6], [-1.59, -0.93, -3.24], [0.03, -1.89, -0.64], [-3.18, 1.84, -15.59], [-1.6, 0.92, -12.99], [-3.19, 1.84, -13.63], [-1.6, 0.92, -11.03], [-3.19, 1.84, -10.38], [-1.59, 0.93, -7.78], [-3.19, 1.84, -8.43], [-1.58, 0.91, -5.83], [-3.18, 1.83, -5.19], [-1.6, 0.91, -2.56], [-3.18, 1.79, -3.26], [-1.55, 0.79, -0.62], [-4.78, 4.59, -10.38], [-3.19, 3.69, -7.78], [-4.79, 4.61, -8.43], [-3.19, 3.68, -5.83], [-4.79, 4.62, -5.21], [-3.2, 3.64, -2.62], [-4.79, 4.63, -3.28], [-3.93, 3.43, -0.81], [-6.37, 7.35, -10.39], [-4.78, 6.46, -7.79], [-6.4, 7.39, -8.43], [-4.79, 6.46, -5.85], [0.01, 1.82, -15.57], [1.6, 0.92, -12.98], [0.0, 1.84, -13.62], [1.58, 0.94, -11.02], [-0.01, 1.85, -10.38], [1.59, 0.93, -7.77], [0.0, 1.84, -8.42], [1.59, 0.92, -5.81], [-0.01, 1.84, -5.16], [1.59, 0.93, -2.58], [0.0, 1.85, -3.21], [1.6, 0.91, -0.63], [-0.03, 1.84, -0.02], [1.59, 0.91, 2.59], [0.01, 1.86, 1.95], [1.6, 0.91, 4.55], [-1.6, 4.61, -15.58], [0.0, 3.68, -12.97], [-1.6, 4.6, -13.63], [-0.01, 3.67, -11.02], [-1.6, 4.58, -10.38], [0.0, 3.68, -7.78], [-1.6, 4.6, -8.42], [0.0, 3.68, -5.83], [-1.6, 4.61, -5.2], [-0.02, 3.69, -2.57], [-1.59, 4.62, -3.26], [0.18, 3.69, -0.59], [-3.19, 7.37, -15.56], [-1.59, 6.44, -12.98], [-3.18, 7.37, -13.6], [-1.61, 6.4, -11.02], [-3.18, 7.36, -10.4], [-1.6, 6.44, -7.79], [-3.19, 7.37, -8.44], [-1.6, 6.45, -5.84], [-3.19, 7.36, -5.19], [-1.6, 6.43, -2.6], [-3.19, 7.36, -3.24], [-1.57, 6.47, -0.63], [-4.77, 10.12, -15.58], [-3.17, 9.21, -12.98], [-4.77, 10.12, -13.62], [-3.16, 9.2, -11.02], [-4.73, 10.13, -10.39], [-3.18, 9.2, -7.8], [-4.8, 10.13, -8.43], [-3.19, 9.2, -5.84], [-4.77, 10.12, -5.2], [-3.19, 9.2, -2.6], [-4.78, 10.11, -3.25], [-3.17, 9.19, -0.65], [1.59, 4.6, -15.55], [3.19, 3.68, -12.97], [1.59, 4.6, -13.61], [3.19, 3.69, -11.02], [1.59, 4.59, -10.38], [3.19, 3.68, -7.78], [1.59, 4.59, -8.42], [3.19, 3.69, -5.82], [1.59, 4.6, -5.18], [3.2, 3.69, -2.61], [1.6, 4.6, -3.23], [3.26, 3.67, -0.63], [0.0, 7.37, -15.56], [1.59, 6.44, -12.97], [0.0, 7.35, -13.62], [1.6, 6.4, -11.02], [-0.01, 7.3, -10.38], [1.59, 6.43, -7.78], [0.0, 7.34, -8.42], [1.59, 6.44, -5.83], [0.0, 7.36, -5.2], [1.59, 6.44, -2.61], [0.0, 7.36, -3.24], [1.6, 6.45, -0.62], [-1.57, 10.13, -15.56], [0.01, 9.2, -12.95], [-1.58, 10.13, -13.61], [-0.02, 9.09, -11.01], [-1.54, 10.13, -10.4], [0.0, 9.2, -7.8], [-1.6, 10.13, -8.43], [0.01, 9.2, -5.84], [-1.59, 10.12, -5.2], [0.0, 9.2, -2.61], [-1.59, 10.12, -3.24], [0.01, 9.21, -0.65], [-3.17, 12.87, -15.57], [-1.57, 11.98, -12.95], [-3.19, 12.89, -13.62], [-1.74, 11.97, -11.01], [-3.26, 12.9, -10.37], [-1.61, 11.96, -7.78], [-3.2, 12.9, -8.41], [-1.59, 11.96, -5.83], [-3.18, 12.88, -5.18], [-1.59, 11.96, -2.6], [-3.19, 12.89, -3.23], [-1.58, 11.95, -0.64], [3.21, 7.29, -10.38], [4.79, 6.43, -7.79], [3.19, 7.34, -8.42], [4.79, 6.44, -5.83], [1.6, 10.05, -10.4], [3.18, 9.19, -7.8], [1.59, 10.12, -8.44], [3.19, 9.2, -5.84], [-0.19, 12.95, -10.33], [1.59, 11.96, -7.82], [-0.01, 12.91, -8.39], [1.6, 11.96, -5.85], [0.01, 12.88, -5.19], [1.59, 11.97, -2.6], [0.0, 12.89, -3.24], [1.59, 11.95, -0.64], [-1.6, 15.65, -15.58], [0.0, 14.72, -12.98], [-1.6, 15.65, -13.63], [-0.03, 14.76, -11.02], [-1.61, 15.67, -10.37], [0.0, 14.74, -7.76], [-1.6, 15.65, -8.41], [0.0, 14.73, -5.81], [-1.6, 15.65, -5.18], [0.0, 14.73, -2.59], [-1.59, 15.65, -3.22], [0.0, 14.72, -0.63], [3.39, 12.95, -10.33], [4.77, 11.94, -7.74], [2.4, 11.68, -11.16], [4.79, 11.96, -5.82], [1.59, 15.63, -10.38], [3.19, 14.74, -7.76], [1.6, 15.64, -8.42], [3.18, 14.73, -5.81], [0.02, 18.38, -10.39], [1.6, 17.48, -7.78], [0.0, 18.39, -8.43], [1.61, 17.49, -5.83]]}}, "run_times": ["r²SCAN relaxation of the crystal's own cell in VASP (4 atoms): 282 s on 16 vCPUs (AMD EPYC).", "r²SCAN relaxation in VASP (192 atoms): 1,568 s on 32 vCPUs (AMD EPYC).", "a leg of a r²SCAN trajectory in VASP, 26 runs (192 atoms): 1,224 to 8,506 s each on 32 vCPUs (AMD EPYC, Intel Xeon).", "r²SCAN relaxation after a trajectory, in VASP (192 atoms): 1,358 s on 32 vCPUs (AMD EPYC).", "single points in VASP (r²SCAN, PBEsol, RPBE), 3 runs (192 atoms): 398 to 1,074 s each on 32 vCPUs (AMD EPYC, Intel Xeon).", "single point in VASP (r²SCAN), 4 runs (192 atoms): 612 to 1,922 s each on 32 vCPUs (AMD EPYC, Intel Xeon).", "single points in VASP (r²SCAN, HSE06), 3 runs (192 atoms): 4,206 to 5,831 s each on 32 vCPUs (AMD EPYC).", "r²SCAN single point in VASP, with Bader's charges by critic2 (192 atoms): 369 s on 32 vCPUs (AMD EPYC)."]}